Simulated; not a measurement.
{"formula": "NaGe3P3", "space_group": "Pmc2_1", "property": "relaxed structure and ground state", "method": {"name": "LAK", "program": "VASP 6.6.1", "in_general": "The crystal is relaxed with density functional theory in VASP, a plane-wave PAW code, using LAK, a meta-GGA functional, with spin. DFT starts from a learned potential's guess (PET-MAD or PET-OMat) where that lies near the starting structure, and from the starting structure too where the guess goes far. A few collinear magnetic orders are tried wherever a moment survives, and the relaxation keeps the starting symmetry unless such an order lowers it. All this is at 0 K, for perfectly ordered crystals, without zero-point energy, spin–orbit coupling, a Hubbard U or long-range dispersion forces. VASP gives the energies, forces and stresses, and our own optimiser moves the atoms and the cell, with the stress corrected for the finite cutoff."}, "values": {"volume_Å3_per_atom": 23.43, "density_g_per_cm3": 3.38, "formation_energy_eV_per_atom": -0.218, "band_gap_eV": 1.58, "least_direct_gap_eV": 1.89, "magnetic_order": "none"}, "structure": {"cell": {"a": 3.675, "b": 8.437, "c": 10.577}, "sites": [["Na", "2a", 0, 0.1378, 0], ["Ge", "2a", 0, 0.1975, 0.2867], ["Ge", "2a", 0, 0.5043, 0.8502], ["Ge", "2b", 0.5, 0.3137, 0.5855], ["P", "2a", 0, 0.2739, 0.7205], ["P", "2b", 0.5, 0.1232, 0.4243], ["P", "2b", 0.5, 0.437, 0.9855]], "relaxed_in": "LAK", "starting_structure": "a measured one from the Crystallography Open Database", "before_relaxation": {"space_group": "Pmc2_1", "cell": {"a": 3.628, "b": 8.407, "c": 10.332}, "sites": [["Na", "2a", 0, 0.13, 0], ["Ge", "2a", 0, 0.2058, 0.277], ["Ge", "2a", 0, 0.4969, 0.8549], ["Ge", "2b", 0.5, 0.3148, 0.588], ["P", "2a", 0, 0.2654, 0.7242], ["P", "2b", 0.5, 0.1288, 0.423], ["P", "2b", 0.5, 0.4323, 0.9948]]}}, "measured": ["Measured at 93 K: a = 3.628 Å, b = 8.407 Å and c = 10.332 Å (Feng et al., Dalton Transactions, 2011; COD 7017702). The relaxed volume is 4.1% larger. In the measured cell, the relaxed fractional coordinates put every atom within 0.14 Å of its measured place. One Ge atom's nearest Na in the measured crystal lies at 2.93 Å, and in the relaxed one those two lie 3.07 Å apart. Either the calculation or the measurement may be at fault, since published coordinates are often much less sure than the cell."], "notes_on_the_results": {"notes": ["Relaxed NaGe₃P₃: space group Pmc2_1, 14 atoms in the primitive cell, 23.43 Å³ per atom, 3.38 g/cm³", "Neighbours: Na has 5 P (2 at 2.98, 2 at 3.13 and 1 at 3.17 Å) and 1 Ge at 3.07 Å. Ge1 has 2 P at 2.43 Å, 1 Ge at 2.60 Å and 1 Na at 3.07 Å. Ge2 has 3 P (1 at 2.38 and 2 at 2.40 Å) and 1 Ge at 2.60 Å [GeP₃, with angles of 99 and 100°]. Ge3 has 4 P (1 at 2.34 and 3 at 2.35 Å) [GeP₄ tetrahedron, angles 103 to 114°]. P1 has 3 Ge (2 at 2.35 and 1 at 2.38 Å) and 1 Na at 3.17 Å. P2 and P3 have 3 Ge at 2.34 to 2.43 Å and 2 Na at 2.98 to 3.13 Å. The shortest Na–Na distance is 3.68 Å.", "Formation energy: −0.218 eV per atom, from bcc Na (space group Im-3m), Ge (space group Fd-3m) and black P (space group Cmce; measured enthalpies usually start from red P or else from white P, which lies higher).", "Magnetism: no moments survive from a start with parallel spins.", "Band gap (LAK): 1.58 eV, indirect, from a point near k = (0, 0, 0.44) to the zone-boundary point k = (0.5, 0, 0). The least direct gap is 1.89 eV, at a point near k = (0, 0, 0.44). Here k is in the reciprocal axes of the conventional cell."]}, "run_times": {"this_calculation": ["VASP, LAK single point (14 atoms, 16 k-points, spin-polarised, light settings): 4.4 min on 4 vCPUs (AMD EPYC).", "VASP, LAK single point (14 atoms, 72 k-points): 1.9 min on 16 vCPUs (Intel Xeon).", "The learned potential PET-OMat, finite-difference Hessian to precondition DFT's relaxation (14 atoms): 9 s on 4 vCPUs (AMD EPYC).", "VASP, LAK relaxation (14 atoms, 16 k-points, 6 steps): 8.6 min on 16 vCPUs (AMD EPYC).", "VASP, LAK single point with band energies (14 atoms, 36 k-points, bands at 105 k-points): 12 min on 16 vCPUs (AMD EPYC).", "Together these used 6.3 vCPU-hours."]}}